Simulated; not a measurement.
{"formula": "CsCaFe2Cl8", "space_group": "C2/m", "property": "magnetic ordering temperature, exchange couplings and magnons", "method": {"name": "r²SCAN linear response, with a classical Monte Carlo", "program": "The DFT code and UppASD 6.0.2"}, "notes": ["These values belong to the calculated collinear order, which may well not be the real one, and another order would have others.", "The spins are turned slightly, with all the electrons free to relax, and the energy is mapped on E = −Σ J e·e over pairs of unit vectors, so a positive J favours parallel spins.", "The response leaves out the U with which the crystal was relaxed.", "The Curie–Weiss temperature is much rougher than an ordering temperature, and can have the wrong sign where couplings compete.", "A coupling's neighbours are the number of such pairs that an atom of its first site has, on average.", "An element's sites are numbered as they come in the structure.", "The remaining notes are on the crystal's structure and ground state.", "r²SCAN+U+rVV10 can choose the wrong magnetic order, or give one to a crystal that really has none."], "caution": "Some of these results are doubtful; see the notes after them.", "structure": {"cell": {"a": 10.418, "b": 7.279, "c": 9.727, "beta": 102.41}, "sites": [["Cs", "2a", 0, 0, 0], ["Ca", "2c", 0, 0, 0.5], ["Fe", "4i", 0.4073, 0, 0.7153], ["Cl", "4i", 0.2606, 0, 0.5065], ["Cl", "4i", 0.3261, 0, 0.9083], ["Cl", "8j", 0.0429, 0.254, 0.7126]], "relaxed_in": "r²SCAN+U+rVV10 (U = 2.5 eV on Fe)", "starting_structure": "a calculated one from the Alexandria database"}, "values": {"curie_temperature_K": 6.5, "mean_field_temperature_K": 11, "curie_weiss_temperature_K": 11, "model_keeps_the_order": true, "magnon_bandwidth_meV": 2.8, "mean_spins_with_what_they_induce_μB": {"Fe": 4.5}, "chief_couplings": [{"pair": "Fe–Fe", "distance_Å": 4.98, "neighbours": 1, "J_meV": 0.28}, {"pair": "Fe–Fe", "distance_Å": 5.46, "neighbours": 1, "J_meV": 0.28}, {"pair": "Fe–Fe", "distance_Å": 5.97, "neighbours": 2, "J_meV": 0.41}, {"pair": "Fe–Fe", "distance_Å": 6.35, "neighbours": 4, "J_meV": 0.51}, {"pair": "Fe–Fe", "distance_Å": 7.28, "neighbours": 2, "J_meV": -0.5}, {"pair": "Fe–Fe", "distance_Å": 8.82, "neighbours": 2, "J_meV": 0.13}, {"pair": "Fe–Fe", "distance_Å": 8.82, "neighbours": 2, "J_meV": 0.0}]}, "ground_state": {"method": "r²SCAN+U+rVV10", "program": "dft", "energy_above_hull_meV_per_atom": 94, "magnetic_order": "ferromagnetic", "kind_of_order_is_decided_in_this_method": false}, "notes_on_the_results": {"notes": ["An oxide or a halide without a gap is often a false metal, whose couplings can be far from the real crystal's.", "In this calculation it is a metal. The moments on Cl1 (0.16 μB), Cl2 (0.21 μB) and Cl3 (0.15 μB) count as induced, and not as spins. Induced moments are by Hirshfeld's partitioning.", "All of one atom's couplings add up to: Fe +2.75 meV. The model fades them out between 12 and 24 Å, and each sum is of the faded ones, though the chief couplings are given whole.", "This order isn't quite stable in the model, but cooling it in UppASD finds nothing that is lower by a thousandth of its energy.", "In one direction its order has next to no stiffness, since its layers or chains are hardly coupled or since couplings cancel, and a lone layer or chain of such spins never quite orders. So the Monte Carlo's figure is only an estimate: the temperature at which the order spreads across the finite sample that was simulated, or across one of its layers. Whether and where the real crystal orders would depend on its anisotropy and on quantum fluctuations, which are left out.", "The magnons are from linear spin-wave theory without anisotropy, and some spins twist almost freely, at least in one direction, so no stiffness is given for the long waves. The higher magnons would be broadened by the electrons' spin flips.", "The response is on a k-mesh of 256 points, with a smearing of 0.1 eV.", "A metal's distant couplings converge slowly. In our test on 142 metals of up to 16 atoms, by the force theorem, a k-mesh 1.5 times as fine, with the couplings faded out by 36 Å, changed the mean-field temperature by a median 1%. It changed those stiffnesses and magnon speeds that we would give as values by a median 3%, and one in ten by over 14%, and it reversed the order's stability against small turns in 9 of the metals.", "The remaining notes are on the crystal's structure and ground state.", "The magnetic order is undecided, since the lowest states are too close to rank with confidence.", "The ground state's Fermi level lies about 0.1 eV above a gap of about 1.3 eV, with 1 electron between them for every 12 atoms, and about 0.1 eV below a gap of about 1.6 eV, with 1 hole between them for every 12 atoms.", "The crystal comes out as a metal with its U, which suits insulators: a U favours moments, and an order of charges or orbitals that would open a gap can be missed."]}, "run_times": {"this_property": ["r²SCAN single point (12 atoms, 48 k-points, spin-polarised, light settings): 64 s on 4 vCPUs (Intel Xeon).", "r²SCAN single point with exchange couplings (12 atoms, 256 k-points, spin-polarised): 8.7 min on 8 vCPUs (Intel Xeon).", "UppASD, classical Heisenberg Monte Carlo temperature scan with the model's ground state and spin waves (2 spins and 315 couplings per cell, supercells of some thousands of spins): 4.0 min on 2 vCPUs (AMD EPYC).", "Together these used 82 vCPU-minutes."]}}